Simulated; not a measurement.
{"formula": "K2Np3O8(TeO3)2", "space_group": "P-1", "property": "Mössbauer parameters", "of": {"nucleus": "237Np"}, "method": {"name": "r²SCAN", "program": "dft", "known_error": "In our tests its isomer shifts missed 6 measured ones by 6 mm/s on average, of a range of 92."}, "notes": ["The parameters are for atoms at rest. They are calculated with harder PAW data than usual. Velocities are for the γ ray of 59.54 keV. They are calculated without the U, on the structure and in the magnetic order that r²SCAN+U gave. The coupling is eQVzz, for the ground level's tabulated quadrupole moment Q of +3886 mb (Stone, IAEA, INDC(NDS)-0833, 2021). A site's number counts its element's sites in the structure's order.", "The isomer shift is against NpAl₂, from the density at the nucleus by a straight line that is fitted to the measured shifts of 6 sites. So few sites, of which only one is in a metal, make the known error itself unsure. The one of Np(VI) was missed by 16 mm/s when it was left out of the fit. We haven't compared this nucleus's calculated couplings with measured ones.", "Spin–orbit coupling is left out, which can move the gradients at and beside Np and Te. In our tests it moved some heavy elements' by next to nothing, and Bi's in Bi₂Se₃ by over half.", "The gradients are those of the magnetic state, whose order, uneven filling of the orbitals or slight distortion can give a site a gradient or an asymmetry that the structure's symmetry forbids.", "The remaining notes are on the crystal's structure and ground state.", "The ground state's moments on neptunium are the spins alone, without the orbital moments that spin–orbit coupling brings. The real moments on neptunium, and their order, may be quite different, or they may vanish.", "With spin–orbit coupling a gap in r²SCAN+U is usually too narrow, so it needn't be nearer the real one than the gap without.", "r²SCAN+U can choose the wrong magnetic order, or give one to a crystal that really has none."], "caution": "The crystal's structure or ground state is in some doubt; see the notes after the results.", "values": {"sites": {"Np1": {"isomer_shift_mm_per_s": -52, "quadrupole_coupling_mm_per_s": null}, "Np2": {"isomer_shift_mm_per_s": -50, "quadrupole_coupling_mm_per_s": null}}, "mean_isomer_shift_mm_per_s": -51}, "structure": {"cell": {"a": 6.957, "b": 6.832, "c": 8.02, "alpha": 103.51, "beta": 101.07, "gamma": 99.64}, "sites": [["K", "2i", 0.2918, 0.6039, 0.1645], ["Np", "1a", 0, 0, 0], ["Np", "2i", 0.4026, 0.8305, 0.7661], ["Te", "2i", 0.1548, 0.3144, 0.4817], ["O", "2i", 0.0371, 0.2282, 0.9236], ["O", "2i", 0.0346, 0.7951, 0.7374], ["O", "2i", 0.1917, 0.5959, 0.488], ["O", "2i", 0.3184, 0.9932, 0.0284], ["O", "2i", 0.3636, 0.2697, 0.3713], ["O", "2i", 0.4004, 0.0494, 0.6813], ["O", "2i", 0.3953, 0.6042, 0.8452]], "relaxed_in": "r²SCAN+U (U = 1 eV on Np)", "starting_structure": "a guess, made by putting other elements into another crystal's structure, and relaxing or resizing it with learned potentials"}, "ground_state": {"method": "r²SCAN+U", "program": "dft", "energy_above_hull_meV_per_atom": 0, "magnetic_order": "ferrimagnetic", "kind_of_order_is_decided_in_this_method": false}, "notes_on_the_results": {"notes": ["At Np1 the calculation gives a quadrupole coupling eQVzz of −194.23 mm/s, from Vzz = −99.3 at 89° to its shortest bond (to O) and η = 0.77, with Vzz in 10²¹ V/m².", "At Np2 the calculation gives a quadrupole coupling eQVzz of +200.44 mm/s, from Vzz = +102 towards a neighbouring O and η = 0.03, with Vzz in 10²¹ V/m².", "No quadrupole coupling is given as a value, since the f shell may be partly filled, and this calculation can't be relied on for which of its orbitals are filled.", "No hyperfine field is given, since at Np it usually comes mostly from the 5f electrons' orbital moment, which needs spin–orbit coupling.", "The remaining notes are on the crystal's structure and ground state.", "The magnetic order is undecided, since the lowest states are too close to rank with confidence.", "The gap depends on the order: in r²SCAN+U and on the same k-points, another state, with opposed spins and no net moment, has a gap that is 0.10 eV wider.", "The electrons with a U may settle in several states, and this is the lowest that a search found in this cell."]}, "run_times": {"this_property": ["r²SCAN single point, 2 runs (21 atoms, spin-polarised): 51 s (36 k-points) and 2.1 min (120 k-points) on 16 vCPUs (Intel Xeon).", "r²SCAN single point with electric field gradients (21 atoms, 120 k-points, spin-polarised, 800 eV cutoff): 3.2 min on 16 vCPUs (Intel Xeon).", "Together these used 98 vCPU-minutes."]}}